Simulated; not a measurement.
{"formula": "CaHf2Rh3", "space_group": "P4/mmm", "property": "Bader charges", "method": {"name": "r²SCAN, with Bader's analysis of the density", "program": "our DFT code", "known_error": "In our tests on over 100 crystals, our DFT code's and VASP's mean charges of an element differed by 0.01 e in the median, and by about 0.3 e at most, in perchlorates, where our DFT code's match a calculation with all the electrons."}, "notes": ["Sites are numbered by element in the order of the structure's list, and are given only where an element's atoms differ by 0.05 e or more.", "A Bader charge is not an oxidation state: in a salt it's usually smaller, and in an alloy it also counts how the atoms share the space.", "Our own script averages the atoms' charges, and gives any maximum of the density on a bond between two like atoms of a non-metal or metalloid to those atoms.", "Electrons between the atoms, as in an electride, count as an atom's unless the density has a maximum there.", "The values leave out spin–orbit coupling."], "structure": {"cell": {"a": 3.243, "c": 10.481}, "sites": [["Ca", "1a", 0, 0, 0], ["Hf", "2g", 0, 0, 0.3387], ["Rh", "1d", 0.5, 0.5, 0.5], ["Rh", "2h", 0.5, 0.5, 0.2042]], "relaxed_in": "r²SCAN", "starting_structure": "a calculated one from the Open Quantum Materials Database"}, "values": {"mean_charges_e": {"Ca": 1.3, "Hf": 1.67, "Rh": -1.55}, "charges_of_unlike_sites_e": {"Rh1": -1.47, "Rh2": -1.58}, "mean_basin_volumes_Å3": {"Ca": 13.6, "Hf": 12.9, "Rh": 23.6}}, "ground_state": {"method": "r²SCAN", "program": "our DFT code", "energy_above_hull_meV_per_atom": 0, "magnetic_order": "none"}, "run_times": {"this_property": ["Our DFT code, r²SCAN single point with Bader charges (6 atoms, 768 k-points): 19 s on 4 vCPUs (AMD EPYC)."]}}